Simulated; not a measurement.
{"formula": "TlInGa2I4", "space_group": "P2/m", "property": "spin–orbit splittings at the band edges", "method": {"name": "r²SCAN with spin–orbit coupling", "program": "dft", "known_error": "In our tests on 11 semiconductors with no atom heavier than tellurium, r²SCAN's split-off energies were typically 5% under the measured ones (in Carrier and Wei, arXiv:cond-mat/0403409), while its gaps are usually too narrow, and its spin splittings have had only one test against measurement (Sakano et al., arXiv:1205.3005)."}, "notes": ["The bands, and so the gap, were made self-consistent with spin–orbit coupling, with no atom moved.", "The crystal has an inversion, which with time reversal keeps every level twofold, so no band's spins are split.", "Coordinates of k are in the reciprocal axes of the conventional cell.", "The remaining notes are on the crystal's structure and ground state.", "Without spin–orbit coupling, the gap in r²SCAN+rVV10 of a halide of Tl or Pb is typically about 10% too narrow.", "With spin–orbit coupling a gap in r²SCAN+rVV10 is usually too narrow, so it needn't be nearer the real one than the gap without."], "structure": {"cell": {"a": 8.159, "b": 4.712, "c": 8.308, "beta": 109.12}, "sites": [["Tl", "1a", 0, 0, 0], ["In", "1e", 0.5, 0.5, 0], ["Ga", "1f", 0, 0.5, 0.5], ["Ga", "1g", 0.5, 0, 0.5], ["I", "2m", 0.2454, 0, 0.7319], ["I", "2n", 0.2579, 0.5, 0.2694]], "relaxed_in": "r²SCAN+rVV10", "starting_structure": "a calculated one from the Alexandria database"}, "values": {"r²SCAN_gap_without_the_coupling_eV": 1.39, "r²SCAN_gap_with_the_coupling_eV": 1.22, "valence_top_at": "Γ", "conduction_bottom_at": "zone-boundary point k = (0.5, 0.5, −0.5)", "valence_spin_splitting_meV": 0, "valence_spin_splitting_coefficient_α_eV_Å": 0, "conduction_spin_splitting_meV": 0, "conduction_spin_splitting_coefficient_α_eV_Å": 0}, "ground_state": {"method": "r²SCAN+rVV10", "program": "dft", "energy_above_hull_meV_per_atom": 111, "magnetic_order": "none"}, "notes_on_the_results": {"notes": ["Without the coupling, neither edge is a threefold level that lies clear of the other bands, so no split-off energy is given."]}, "run_times": {"this_property": ["r²SCAN single point, 2 runs (8 atoms): 7 s (32 k-points) and 15 s (120 k-points) on 4 vCPUs (Intel Xeon).", "r²SCAN single point with band energies, 2 runs (8 atoms, 32 k-points): 13 s (bands at 21 k-points) and 24 s (bands at 88 k-points) on 4 vCPUs (Intel Xeon).", "r²SCAN+SOC single point with band energies (8 atoms, 32 k-points, with a search for the band edges over many further k-points): 21 s on 16 vCPUs (Intel Xeon).", "Together these used 9.5 vCPU-minutes."]}}